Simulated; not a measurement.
{"title": "NH₃ forming from NH₂ and a neighbouring NH, on bare ZrN(100) (after 3 HBr)", "sort": "an anion's removal by a neighbour's proton", "process": "chemical etching, by neutral molecules or atoms in a vacuum, with no ions, light or solvent", "equation": "*NH₂ + *NH → *N + NH₃(g)", "notation": "A star marks an atom that is bound to the rest of the solid, a dot a dangling bond, and (g) one molecule or atom in the gas.", "surface": "bare ZrN(100). The surface had already been through *Zr + *N + HBr(g) → *Zr–Br + *N–H. Then came *Zr + *NH + HBr(g) → *Zr–Br + *NH–H. Then came *Zr + *N + HBr(g) → *Zr–Br + *N–H. Each earlier step gave the lowest such product that a search found, whatever its barrier. Their halogens were then tried in other places nearby, which gave no form over 0.1 eV lower.", "series": [{"series": "An anion takes a neighbour's proton and leaves (the earlier steps: 3 × HBr)", "what_changes": "the surface and its site", "here": "bare ZrN(100); NH₂"}], "method": {"slab": "The slab was cut from the bulk crystal, with 4 atomic layers. The lowest 2 are held at the bulk's places. For this record DFT relaxed all but the 52 held atoms of the slab's 110 (Zr₅₂N₅₂H₃Br₃), in a periodic cell of 11.67 by 11.67 Å at 90° (1.36 nm²) that is 22.5 Å high.", "dft": "Plane-wave PAW DFT, with a cutoff of 510 eV (around which the plane waves fade out), a 3×3 mesh of k-points centred on Γ, Gaussian smearing of 0.2 eV and a dipole correction. Each gas is one molecule in a box, at the same cutoff. Structures were converged on r²SCAN+rVV10's own forces, to 0.03 eV/Å unless a doubt says otherwise, by our optimiser, in which a learned potential only chooses the next point. Each energy is then a single point with a search for lower electronic states, magnetic ones included. The values in rev-vdW-DF2 and RPBE are such single points on r²SCAN+rVV10's structures, and not those methods' own minima or saddles. RPBE has no dispersion term, so can put a state that dispersion binds, as it does a large adsorbed molecule, far too high.", "search": "Paths were searched with the potential PET-MAD (PET-MAD-S 1.6, learned from r²SCAN without spin), with D3(BJ) added. From 1 choice of reacting atoms it relaxed 99 poses with the bonds half made, tried to climb from 5 of them to saddles, and drove the bonds from 10 other starts, and found 14 paths, repeats included. 3 of the lowest paths were then tried in DFT. The record gives the lowest, preferring those without side reactions. Each saddle has a negative curvature in DFT, and was followed down on both sides. A lower path, or another reaction altogether, may exist. Beside those counts, a second search from 23 new starts, with another learned potential, offered DFT one further path. The lowest product was also sought by a second search, from new starts. DFT also relaxed another form of the surface before the step, which this case's own runs had met.", "zero_point_terms": "They are harmonic, from the vibrations of 16 atoms at and around the reacting bonds, with all the others held.", "warnings": "The optimiser's points go through the program's interface for dynamics, which can warn of a trajectory's energy whenever the search jumps to an unrelated structure. A real change of electronic state at a given structure shows against its single point, and is then listed as a doubt."}, "known_errors": ["This sort of step hasn't been checked against measurements. Where 17 saddles from the same search were set against experiments, mostly for small molecules on silicon and metals, r²SCAN+rVV10's energy from the gas was off by 0.38 eV on average (70% of their mean size), and too low in 16. In a related check of 14 measured bonds of H, O, Cl and I atoms to metals, r²SCAN+rVV10 overbound by a mean 12% (28% in the four with a halogen), where RPBE erred by 5%.", "In a random 44 steps with a whole barrier, a harder search from another seed moved that by a mean 0.04 eV (3%), and lowered no highest saddle by over 0.05 eV, but in two it found only a barrier 0.3 or 0.5 eV (5 or 48%) higher. Of eight with a partial or stray path, it lowered one by 1.05 eV (75% of those barriers' mean). Of 11 with no barrier, it gave a saddle in one. ", "Energies are electronic ones, extrapolated to no smearing, with no zero-point, thermal or entropy terms and no spin–orbit coupling. They hold for this slab and coverage, and the slab's size wasn't varied for this case.", "A surface that earlier steps prepared may not be in its lowest form. "], "doubts": ["Some of these results are doubtful; see the notes after them."], "reacting_bonds": {"mechanism_searched": "A proton moves from NH to NH₂, which leaves as NH₃.", "site_and_mechanism": "directly", "bonds_to_form": ["N92–H110"], "bonds_to_break": ["N93–H110"], "bonds_free_to_break_or_stay": ["N92–Zr80", "N92–Zr84"]}, "outcome": "One saddle was found on the path. The step's largest rise is from the path's end to the products apart. Once what leaves is taken away, Br105 moves by 1.3 Å and bonds to Zr87. No path with both motions was calculated, and one may rise higher.", "values": [{"quantity": "barrier", "definition": "The energy of the saddle less that of the surface before the step.", "eV": {"r²SCAN+rVV10": 0.78, "rev-vdW-DF2": 0.73, "RPBE": 0.67}, "agreement": "The slab's 2 methods with dispersion span 0.05 eV, or 6% of r²SCAN+rVV10's value.", "zero_point_term_to_add_eV": {"r²SCAN+rVV10": -0.12}}, {"quantity": "reverse barrier", "definition": "The energy of the saddle less that of the path's end.", "eV": {"r²SCAN+rVV10": 1.66, "rev-vdW-DF2": 1.66, "RPBE": 1.69}, "agreement": "The slab's 2 methods with dispersion span 0.00 eV, or 0% of r²SCAN+rVV10's value.", "zero_point_term_to_add_eV": {"r²SCAN+rVV10": -0.17}}, {"quantity": "largest rise", "definition": "Each method's own largest rise from one state to a later one, between the reactants and the products, among the states that it calculated. In r²SCAN+rVV10 it's from the path's end to the products apart.", "eV": {"r²SCAN+rVV10": 1.36, "rev-vdW-DF2": 1.24, "RPBE": 0.82}, "agreement": "The slab's 2 methods with dispersion span 0.12 eV, or 9% of r²SCAN+rVV10's value.", "zero_point_term_to_add_eV": {"r²SCAN+rVV10": -0.11}}, {"quantity": "reaction energy"}, {"quantity": "reaction energy to the lowest product found"}, {"quantity": "reaction energy before anything leaves"}, {"quantity": "desorption energy of what leaves", "definition": "The energy of the products apart less that of the path's end. It includes the surface's relaxation afterwards, and no barrier to it was searched for.", "eV": {"r²SCAN+rVV10": 1.36, "rev-vdW-DF2": 1.24, "RPBE": 0.82}, "agreement": "The slab's 2 methods with dispersion agree on the sign, and span 0.12 eV, or 9% of r²SCAN+rVV10's value. RPBE, without dispersion, has the same sign as r²SCAN+rVV10.", "zero_point_term_to_add_eV": {"r²SCAN+rVV10": -0.11}}, {"quantity": "reaction energy, from a lower form of the surface"}], "rate_constants": {"about": "log₁₀ of rates in s⁻¹ over one saddle at one site, by harmonic transition-state theory. Each takes its method's energies, and r²SCAN+rVV10's quantum vibrations of the atoms that the zero-point terms cover, with those under 50 cm⁻¹ raised to that. The spread is that of the methods with dispersion. It isn't the whole error, since tunnelling, other paths, anharmonic motion and the other atoms' entropy are left out. None is given where a barrier is too low for the theory, or from a molecule that the method binds by under 3kT. They haven't been checked against measurements, and aren't rates of growth or etching.", "tables": [{"of": "From the surface before the step over the saddle. Another stretch of the step rises by more than this barrier, so the whole step can be slower.", "rates": [{"celsius": 25, "log10_per_second": {"r²SCAN+rVV10": 1.8, "rev-vdW-DF2": 2.6, "RPBE": 3.6}, "spread_in_decades": 0.8}, {"celsius": 250, "log10_per_second": {"r²SCAN+rVV10": 6.8, "rev-vdW-DF2": 7.3, "RPBE": 7.8}, "spread_in_decades": 0.5}, {"celsius": 600, "log10_per_second": {"r²SCAN+rVV10": 9.4, "rev-vdW-DF2": 9.7, "RPBE": 10.1}, "spread_in_decades": 0.3}]}, {"of": "Backwards from the path's end over the saddle.", "rates": [{"celsius": 25, "log10_per_second": {"r²SCAN+rVV10": -12.9, "rev-vdW-DF2": -12.9, "RPBE": -13.3}, "spread_in_decades": 0.0}, {"celsius": 250, "log10_per_second": {"r²SCAN+rVV10": -2.0, "rev-vdW-DF2": -2.0, "RPBE": -2.2}, "spread_in_decades": 0.0}, {"celsius": 600, "log10_per_second": {"r²SCAN+rVV10": 3.9, "rev-vdW-DF2": 3.8, "RPBE": 3.7}, "spread_in_decades": 0.1}]}]}, "notes": ["rev-vdW-DF2's values are less sure, since the program warned of the surface before the step, the saddle, the path's end and the surface after the step (density in vacuum).", "RPBE's values are less sure, since the program warned of the surface before the step, the saddle, the path's end and the surface after the step (density in vacuum)."], "states": {"about": "All of these are r²SCAN+rVV10's, unless a key names another method. An atom's number is its place in the cell, and a bonded neighbour is any atom within about 1.3 times the sum of the covalent radii, which at a saddle can be a mere contact. Energies count from the surface before the step, with any arriving gas far away. An imaginary wavenumber is from DFT's curvature along a direction that the optimiser's model gave, so its size is a lower limit. Stiff vibrations are the harmonic ones above 1300 cm⁻¹, of the atoms around the reacting bonds alone. Where a molecule has no bound empty level, its LUMO is a state of its box. A d band's centre is taken from 10 eV below the Fermi level to 5 eV above. The dipole is the whole cell's, and is positive where its positive end is on top.", "in_order": [{"state": "the surface before the step", "is": "a minimum", "energy_eV": 0.0, "lengths_Å": {"N92–H110": 2.23, "N93–H110": 1.03, "N92–Zr80": 2.3, "N92–Zr84": 2.31}, "stiff_vibrations_per_cm": [1572, 3255, 3360, 3450], "bonded_neighbours_Å": {"Zr80": "N102 2.21, N94 2.24, N67 2.25, N92 2.30, N93 2.41", "Zr84": "N96 2.20, N97 2.24, N71 2.26, N92 2.31, N93 2.45", "N92": "H106 1.02, H108 1.03, Zr80 2.30, Zr84 2.31", "N93": "H110 1.03, Zr59 2.26, Zr86 2.30, Zr85 2.36, Zr80 2.41, Zr84 2.45", "H110": "N93 1.03"}, "bader_charges_e": {"Zr80": 1.95, "Zr84": 1.94, "N92": -1.42, "N93": -1.76, "H110": 0.38}, "work_function_eV": 4.18, "d_band_centres_from_the_fermi_level_eV": {"Zr80": 0.91, "Zr84": 0.94}, "dipole_e_Å": -1.13}, {"state": "the path's start", "is": "a minimum", "energy_eV": 0.0, "lengths_Å": {"N92–H110": 2.22, "N93–H110": 1.03, "N92–Zr80": 2.3, "N92–Zr84": 2.31}}, {"state": "the saddle", "is": "a saddle", "energy_eV": 0.78, "lengths_Å": {"N92–H110": 1.32, "N93–H110": 1.28, "N92–Zr80": 2.83, "N92–Zr84": 2.28}, "angles_deg": {"N93–H110–N92": 157, "Zr80–N92–H110": 51, "Zr84–N92–H110": 72}, "imaginary_wavenumber_per_cm": 1320, "stiff_vibrations_per_cm": [1493, 1567, 3371, 3476], "bonded_neighbours_Å": {"Zr80": "N94 2.19, N67 2.19, N102 2.24, N93 2.39, N92 2.83, H110 2.25", "Zr84": "N97 2.18, N96 2.18, N71 2.25, N92 2.28, N93 2.47, H110 2.26", "N92": "H108 1.02, H106 1.02, H110 1.32, Zr84 2.28, Zr80 2.83", "N93": "H110 1.28, Zr86 2.26, Zr59 2.27, Zr85 2.29, Zr80 2.39, Zr84 2.47", "H110": "N93 1.28, N92 1.32, Zr80 2.25, Zr84 2.26"}, "bader_charges_e": {"Zr80": 1.82, "Zr84": 1.94, "N92": -1.4, "N93": -1.86, "H110": 0.45}, "work_function_eV": 4.15, "dipole_e_Å": -1.11}, {"state": "the path's end", "is": "a minimum", "energy_eV": -0.88, "lengths_Å": {"N92–H110": 1.02, "N93–H110": 3.23, "N92–Zr80": 4.25, "N92–Zr84": 2.37}, "stiff_vibrations_per_cm": [1609, 1636, 3363, 3477, 3525], "bonded_neighbours_Å": {"Zr80": "N94 2.20, N67 2.23, N93 2.30, N102 2.32, Br107 2.82", "Zr84": "N97 2.17, N96 2.29, N71 2.29, N93 2.30, N92 2.37", "N92": "H110 1.02, H108 1.02, H106 1.02, Zr84 2.37", "N93": "Zr86 2.28, Zr85 2.30, Zr84 2.30, Zr80 2.30, Zr59 2.31", "H110": "N92 1.02"}, "bader_charges_e": {"Zr80": 1.84, "Zr84": 1.91, "N92": -1.2, "N93": -1.9, "H110": 0.4}, "work_function_eV": 3.73, "dipole_e_Å": -0.79, "other_bonds_since_the_reactants": "Zr80–Br107 formed"}, {"state": "the surface after the step", "is": "a minimum", "bonded_neighbours_Å": {"Zr80": "N67 2.20, N94 2.22, N102 2.30, N93 2.30, Br107 2.94", "Zr84": "N71 2.20, N97 2.21, N96 2.26, N93 2.30, Br107 3.01", "N93": "Zr86 2.27, Zr85 2.28, Zr59 2.29, Zr84 2.30, Zr80 2.30"}, "bader_charges_e": {"Zr80": 1.8, "Zr84": 1.85, "N93": -1.89}, "work_function_eV": 3.82, "dipole_e_Å": -0.85, "other_bonds_since_the_reactants": "Zr80–Br107, Zr83–Br107, Zr84–Br107 and Zr87–Br105 formed"}, {"state": "the leaving gas", "is": "a molecule of NH₃", "lengths_Å": {"N92–H110": 1.01}, "stiff_vibrations_per_cm": [1669, 1669, 3474, 3591, 3592], "bonded_neighbours_Å": {"N92": "H106 1.01, H110 1.01, H108 1.01", "H110": "N92 1.01"}, "bader_charges_e": {"N92": -1.05, "H110": 0.35}, "homo_lumo_gap_eV": {"r²SCAN+rVV10": 6.23}}]}, "structures": {"about": "Positions in Å of the reacting groups and the atoms that hold them, with the vacuum along +z. The minima and saddles are r²SCAN+rVV10's. The slab is periodic in its plane, so two bonded atoms may be printed a cell apart.", "the path's start": "Zr59 2.24 0.42 10.56; N67 0.00 0.01 10.65; N71 2.70 -1.80 10.65; Zr80 -0.07 0.01 12.90; Zr84 2.73 -1.85 12.90; Zr85 4.61 0.94 12.90; Zr86 1.81 2.81 12.76; N92 1.12 -1.22 14.44; N93 2.28 0.55 12.82; N94 -0.44 2.21 12.88; N96 3.16 -4.01 12.86; N97 4.92 -1.36 12.84; N102 -2.23 -0.44 12.87; H106 0.62 -1.97 14.92; Br107 -2.11 -2.56 15.59; H108 1.55 -0.68 15.20; H110 2.39 0.51 13.85", "the saddle": "Zr59 2.25 0.42 10.58; N67 0.00 0.01 10.64; N71 2.71 -1.81 10.65; Zr80 -0.08 0.09 12.83; Zr84 2.82 -1.87 12.90; Zr85 4.53 0.93 12.95; Zr86 1.80 2.75 12.77; N92 1.67 -1.09 14.72; N93 2.27 0.54 12.85; N94 -0.45 2.24 12.91; N96 3.17 -4.02 12.85; N97 4.94 -1.36 12.85; N102 -2.26 -0.42 12.85; H106 0.83 -1.59 15.03; Br107 -1.53 -2.33 15.52; H108 2.17 -0.78 15.55; H110 1.89 -0.07 13.91", "the path's end": "Zr59 2.25 0.42 10.59; N67 0.01 0.01 10.63; N71 2.70 -1.80 10.62; Zr80 -0.04 0.08 12.86; Zr84 2.82 -1.78 12.90; Zr85 4.48 0.92 12.94; Zr86 1.80 2.68 12.78; N92 2.88 -1.85 15.27; N93 2.23 0.44 12.91; N94 -0.45 2.24 12.89; N96 3.16 -4.04 12.86; N97 4.95 -1.35 12.85; N102 -2.31 -0.41 12.82; H106 2.64 -2.77 15.64; Br107 -0.45 -1.63 15.06; H108 3.79 -1.55 15.62; H110 2.21 -1.20 15.69"}, "notes_on_the_results": {"doubts": ["The program warned of the electronic state or energy of the lowest product (density in vacuum).", "The program warned of the lowest product in rev-vdW-DF2 (density in vacuum).", "The program warned of the lowest product in RPBE (density in vacuum).", "The program warned of the electronic state or energy of the lower form of the surface (density in vacuum).", "By the surface after the step, Zr87–Br105 formed too. The equation doesn't show that, and the energies include it.", "The program warned of the electronic state or energy of the surface before the step (density in vacuum).", "The program warned of the electronic state or energy of the path's start (density in vacuum).", "The program warned of the electronic state or energy of the saddle (density in vacuum).", "The program warned of the electronic state or energy of the path's end (density in vacuum).", "The program warned of the electronic state or energy of the surface after the step (density in vacuum)."]}, "run_times": ["search for the lowest product with the learned potential PET-MAD and D3(BJ), 4 runs (106 to 110 atoms): 195 to 280 s each on 16 vCPUs (AMD EPYC, Intel Xeon).", "r²SCAN+rVV10 relaxation, with the learned potential PET-MAD choosing the steps, 19 runs (104 to 110 atoms): 141 to 584 s each on 16 vCPUs (AMD EPYC, Intel Xeon, Intel Xeon 6975P-C).", "r²SCAN+rVV10 single point, with a search for lower electronic states, 22 runs (104 to 110 atoms): 671 to 2,293 s each on 16 vCPUs (AMD EPYC, AMD EPYC 9755, Intel Xeon).", "r²SCAN+rVV10 relaxation of a molecule in the DFT code, with the learned potential PET-MAD choosing the steps, 3 runs (2 to 4 atoms): 11 to 23 s each on 8 vCPUs (AMD EPYC).", "r²SCAN+rVV10 single point of a molecule in the DFT code, with a search for lower electronic states, 3 runs (2 to 4 atoms): 13 to 22 s each on 8 vCPUs (AMD EPYC, AMD EPYC 9755).", "relaxations with the learned potential PET-MAD and D3(BJ), 3 runs (106 to 110 atoms): 200 to 511 s each on 8 vCPUs (AMD EPYC, Intel Xeon).", "search for the step's paths with the learned potential PET-MAD and D3(BJ) (110 atoms): 416 s on 16 vCPUs (AMD EPYC).", "starts for a second search with the learned potential PET-MAD and D3(BJ) (110 atoms): 197 s on 8 vCPUs (Intel Xeon).", "searches for saddles and their ends with a learned potential, and not DFT (110 atoms): 29 s on one shared H100.", "single points on a second search's paths with the learned potential PET-MAD and D3(BJ) (110 atoms): 53 s on 4 vCPUs (Intel Xeon).", "r²SCAN+rVV10 search for saddles and their ends in the DFT code, with the learned potential PET-MAD choosing the steps (110 atoms): 2,946 s on 16 vCPUs (Intel Xeon).", "first guesses at the step's saddles with the learned potential PET-MAD and D3(BJ) (110 atoms): 274 s on 16 vCPUs (AMD EPYC).", "relaxations with a learned potential, and not DFT (106 atoms): 12 s on one shared H100.", "checks of the proposed structures with the learned potential PET-MAD and D3(BJ) (110 atoms): 58 s on 8 vCPUs (AMD EPYC).", "rev-vdW-DF2 single point, with a search for lower electronic states, 3 runs (106 to 110 atoms): 507 to 1,122 s each on 16 vCPUs (AMD EPYC, Intel Xeon).", "RPBE single point, with a search for lower electronic states, 3 runs (106 to 110 atoms): 417 to 667 s each on 16 vCPUs (Intel Xeon).", "rev-vdW-DF2 single point of a molecule in the DFT code, with a search for lower electronic states (4 atoms): 12 s on 8 vCPUs (AMD EPYC).", "RPBE single point of a molecule in the DFT code, with a search for lower electronic states (4 atoms): 9 s on 8 vCPUs (AMD EPYC).", "rev-vdW-DF2 single points on 3 structures in the DFT code, with a search for lower electronic states (110 atoms): 960 s on 16 vCPUs (AMD EPYC).", "RPBE single points on 3 structures in the DFT code, with a search for lower electronic states (110 atoms): 1,962 s on 16 vCPUs (Intel Xeon).", "r²SCAN+rVV10 force constants by finite differences in the DFT code, 4 runs (106 to 110 atoms): 3,029 to 6,352 s each on 16 vCPUs (AMD EPYC, Intel Xeon, Intel Xeon 6975P-C).", "r²SCAN+rVV10 force constants by finite differences in the DFT code (4 atoms): 50 s on 8 vCPUs (AMD EPYC)."]}